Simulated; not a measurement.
{"conductor": "Mo (bcc)", "grain_boundary": "asymmetric 52.2° boundary (3 -4 0)/(2 -11 10) (Σ75)", "guest": "H", "series": ["H at the asymmetric 52.2° boundary (3 -4 0)/(2 -11 10) (Σ75) of Mo (bcc)", "5.37 guests per nm² at the asymmetric 52.2° boundary (3 -4 0)/(2 -11 10) (Σ75) of Mo (bcc)"], "method_of_the_energies": "Plane-wave PAW DFT in our DFT code, at 0 K, without vibrations or spin–orbit coupling. The periodic cell has 310 atoms, and two boundaries about 16 Å apart, which an inversion makes alike. r²SCAN relaxed its atoms (to 0.015 eV/Å, on a coarser mesh, and without the program's test for saddles) and its third vector. The energies are single points on a mesh of 14 k-points in the whole zone, in a single layer along the normal, with a Gaussian smearing of 0.15 eV extrapolated to none, and with the search for lower electronic states on. Those in PBEsol and RPBE are on r²SCAN's structures, scaled evenly to each method's own bulk volume. The plane waves fade out smoothly around 540 eV in r²SCAN, 510 eV in PBEsol and 510 eV in RPBE. The segregation energy is the mean cost of moving a guest to the boundary from the perfect crystal, so a negative one favours the boundary. In the perfect crystal the guest has the lowest of 2 forms that r²SCAN relaxed, in holes that a learned potential proposed or in an atom's place. That cell is fixed, and has 144 sites and 64 k-points. Any of the host's atoms that are gained or lost count at the bulk's energy. The clean boundary has the same cutoffs and k-points.", "method_of_the_resistance": "Landauer transmission at zero bias between two semi-infinite perfect crystals, from plane-wave PAW DFT in our DFT code, in r²SCAN, PBEsol and LAK (the meta-GGA of Lebeda, Aschebrock and Kümmel), all on one structure. The junction's potential comes from a slab of 444 atoms, with about 15 Å or more of each crystal, k-points that span 38 Å or more, a Gaussian smearing of 0.1 eV and no search for lower electronic states. Each crystal's potential comes from a bulk run of its own. The plane waves fade out smoothly around 540 eV in r²SCAN, 510 eV in PBEsol and 570 eV in LAK. The conductance per area, G, is averaged over the electrons' energies at 300 K, with the atoms at rest, and is summed over 32 inequivalent k-points in r²SCAN, on a fixed mesh of 10×6. With G₁ and G₂ the perfect crystals' ballistic conductances, the specific resistance is 1/G − (1/G₁ + 1/G₂)/2, a formula that takes the arriving electrons' directions to be randomised. 1 fΩ m² is 10⁻¹⁵ Ω m². The junction is one boundary of the periodic cell, cut midway to the next on each side, and not relaxed again. The program's second, refined self-consistent run was left out.", "structure_found_by": "The clean boundary is the lowest that r²SCAN relaxed after a search on learned potentials. Each of its repeats was given 8 guests. 2 independent searches, and one more from their best, made 3,213 trials on the learned NEP89 and PET-MAD-XS, many with annealing, that varied the guests' places and the host's atoms. The learned PET-MAD ranked the best, and another learned potential annealed the lowest again. r²SCAN relaxed 12 candidates, and this is the lowest that ended soundly, as the relaxation's mesh ranked them. No larger repeat was tried, and the search kept the boundary to a layer about 10 Å thick. The host could rebuild, so the added resistance includes any change of the host's own form, and the segregation energy any gain that the clean boundary's search had missed.", "tests": "For three lone O and C atoms at such boundaries in Ru and Cu, finer meshes at the boundary changed the segregation energy by at most 0.025 eV (2.5%). A finer sum over k-points, with 15 Å of each crystal in place of 11, changed the added resistance by at most 3% of itself. Thicker grains weren't tested with a guest. Without one, grains about 1.7 times as thick changed the resistance by 7% in MoSi2, by 4% in Cu and by under 2% in seven other conductors. On 15 ordered grain boundaries in 11 conductors, 25 Å of each crystal in the slab changed the resistance by at most 0.5%. As a second code, SIESTA with TBtrans repeated 21 of our smaller general boundaries and faults in PBEsol, on the same structures and by the same formula. Of those, 9 had guests, and all were drawn at random. Our DFT code's whole resistance differed from SIESTA's by a median 0.9%, and by at most 19%.", "lab_check": "We found no usable measurement of what a known amount of an impurity adds to a boundary's resistance. On elemental metals' clean boundaries this method missed its lab check, as in earlier studies, since real polycrystals resisted up to several times as much. These energies haven't been compared with measurements.", "geometry": {"chosen": "At random, from the boundaries with unlike planes on the two sides that fit a small periodic cell, are turned by over 15° and lie over 10° from a symmetric one, leaving out those near Σ3 to Σ11. It stands for a general boundary, but isn't a draw from a real film's.", "lower grain": {"plane": "(3 -4 0)", "along_x": "[0 0 -1]"}, "upper grain": {"plane": "(2 -11 10)", "along_x": "[-1 -2 -2]"}, "disorientation_deg": 52.2, "that_smallest_equivalent_rotation's_axis_from_the_boundary's_normal_deg": 90, "sigma": 75, "largest_strain_of_either_grain_in_the_plane_percent": 0.0, "r²SCAN_lattice_constants_A": [3.151, 3.151, 3.151]}, "doubts": ["Some of these results are doubtful; see the notes after them."], "guests_per_nm2": 5.37, "segregation_energy_eV": {"r²SCAN": -0.85, "PBEsol": -0.87, "RPBE": -0.8}, "resistance": {"r²SCAN": {"specific_resistance_fOhm_m2": 1.02, "conductance_per_fOhm_m2": 0.5363, "perfect_crystal's_ballistic_conductance_per_fOhm_m2": {"lower grain": 1.19, "upper grain": 1.17}, "percent_of_channels_reflected": {"lower grain": 54.8, "upper grain": 54.1}, "percent_that_must_reflect_for_want_of_a_channel_at_the_same_wavevector_of_this_cell": {"lower grain": 6.0, "upper grain": 4.0}, "change_in_the_resistance_on_every_other_k_point_percent": 0.3}, "PBEsol": {"specific_resistance_fOhm_m2": 0.969, "conductance_per_fOhm_m2": 0.5583, "perfect_crystal's_ballistic_conductance_per_fOhm_m2": {"lower grain": 1.22, "upper grain": 1.21}, "percent_of_channels_reflected": {"lower grain": 54.4, "upper grain": 53.7}, "percent_that_must_reflect_for_want_of_a_channel_at_the_same_wavevector_of_this_cell": {"lower grain": 5.0, "upper grain": 4.0}, "change_in_the_resistance_on_every_other_k_point_percent": 0.5}, "LAK": {"specific_resistance_fOhm_m2": 1.08, "conductance_per_fOhm_m2": 0.5108, "perfect_crystal's_ballistic_conductance_per_fOhm_m2": {"lower grain": 1.15, "upper grain": 1.13}, "percent_of_channels_reflected": {"lower grain": 55.4, "upper grain": 54.7}, "percent_that_must_reflect_for_want_of_a_channel_at_the_same_wavevector_of_this_cell": {"lower grain": 6.0, "upper grain": 4.0}, "change_in_the_resistance_on_every_other_k_point_percent": 0.5}}, "its_range_across_methods_as_percent_of_their_mean": 10.7, "resistivity_that_one_such_boundary_across_a_line_every_10_nm_would_add_uOhm_cm": {"r²SCAN": 10.2, "PBEsol": 9.69, "LAK": 10.8}, "the_clean_boundary": {"r²SCAN_energy_J_m2": 2.03, "specific_resistance_fOhm_m2": {"r²SCAN": 0.945, "PBEsol": 0.906, "LAK": 0.999}}, "added_resistance": {"fOhm_m2": {"r²SCAN": 0.071, "PBEsol": 0.062, "LAK": 0.079}, "as_percent_of_the_clean": {"r²SCAN": 7.5, "PBEsol": 6.9, "LAK": 7.9}, "agreement": "Every method has the resistance rise.", "fOhm_m2_on_every_other_k_point": {"r²SCAN": 0.078, "PBEsol": 0.068, "LAK": 0.086}}, "the_boundary": {"about": "In r²SCAN, against the perfect crystal with as many atoms. An atom is disturbed if its dozen or so nearest neighbours lie, as a root mean square, over 0.27 Å from their places on either side. Those counts, the distances and the holes are of the host's atoms alone. A guest's neighbours reach to 1.25 times its shortest bond to another element, allowing for the atoms' sizes.", "guests": [{"height_over_the_boundary's_plane_A": 1.1, "neighbours_A": [["Mo", 1.88], ["Mo", 1.98], ["Mo", 2.04], ["H", 2.06], ["Mo", 2.08]], "Voronoi_volume_A3": 10.1, "Bader_charge_e": -0.51}, {"height_over_the_boundary's_plane_A": 0.8, "neighbours_A": [["Mo", 1.98], ["Mo", 2.01], ["Mo", 2.02], ["Mo", 2.18], ["Mo", 2.47]], "Voronoi_volume_A3": 10.9, "Bader_charge_e": -0.47}, {"height_over_the_boundary's_plane_A": -0.1, "neighbours_A": [["Mo", 1.96], ["Mo", 2.01], ["Mo", 2.05], ["H", 2.15], ["Mo", 2.22], ["Mo", 2.31]], "Voronoi_volume_A3": 9.9, "Bader_charge_e": -0.47}, {"height_over_the_boundary's_plane_A": -0.8, "neighbours_A": [["Mo", 1.9], ["Mo", 2.01], ["Mo", 2.11], ["H", 2.15], ["Mo", 2.15]], "Voronoi_volume_A3": 9.8, "Bader_charge_e": -0.49}, {"height_over_the_boundary's_plane_A": -0.3, "neighbours_A": [["Mo", 1.91], ["Mo", 1.92], ["Mo", 1.96], ["Mo", 2.1]], "Voronoi_volume_A3": 10.9, "Bader_charge_e": -0.51}, {"height_over_the_boundary's_plane_A": 0.3, "neighbours_A": [["Mo", 1.96], ["Mo", 1.96], ["Mo", 1.99], ["Mo", 1.99]], "Voronoi_volume_A3": 10.7, "Bader_charge_e": -0.51}, {"height_over_the_boundary's_plane_A": 0.8, "neighbours_A": [["Mo", 1.92], ["Mo", 1.93], ["Mo", 2.02], ["H", 2.06], ["Mo", 2.36]], "Voronoi_volume_A3": 9.9, "Bader_charge_e": -0.45}, {"height_over_the_boundary's_plane_A": -0.3, "neighbours_A": [["Mo", 1.92], ["Mo", 1.97], ["Mo", 2.04], ["Mo", 2.17]], "Voronoi_volume_A3": 10.9, "Bader_charge_e": -0.47}], "the_guest_in_the_bulk": {"sort": "an added atom", "neighbours_A": [["Mo", 1.83], ["Mo", 1.83], ["Mo", 1.83], ["Mo", 1.84]], "Voronoi_volume_A3": 8.8, "Bader_charge_e": -0.56}, "with_the_guests": {"repeat's_area_A2": 148.9, "excess_volume_A3_per_A2": 0.33, "disturbed_atoms_per_nm2": 31.6, "thickness_of_their_layer_A": 5.3, "change_in_pairs_within_3.8_A_per_nm2": {"Mo–Mo": -12.8}, "shortest_distances_A": {"Mo–Mo": {"here": 2.42, "in_the_bulk": 2.73}}, "roomiest_hole's_distance_to_its_atoms_A": {"here": 2.3, "in_the_bulk": 1.76}}, "clean": {"repeat's_area_A2": 148.9, "excess_volume_A3_per_A2": 0.23, "disturbed_atoms_per_nm2": 31.6, "thickness_of_their_layer_A": 5.2, "change_in_pairs_within_3.8_A_per_nm2": {"Mo–Mo": -7.4}, "shortest_distances_A": {"Mo–Mo": {"here": 2.39, "in_the_bulk": 2.73}}, "roomiest_hole's_distance_to_its_atoms_A": {"here": 2.23, "in_the_bulk": 1.76}}}, "structure": {"repeat_in_the_plane_A": [[9.4523, 0.0, 0.0], [-3.1508, 15.7539, 0.0]], "lower_crystal": {"fills_the_heights_below_A": -0.158, "vectors_A": [[-3.1508, 0.0, 0.0], [0.0, -15.7539, 0.0], [1.5754, -2.2055, 0.3151]], "atoms_A": [["Mo", 4.726, 7.877, 0.0]]}, "atoms_between_A": [["Mo", 4.727, 7.878, -0.004], ["Mo", -1.575, 7.877, 0.0], ["Mo", 1.574, 7.876, 0.004], ["Mo", 6.323, 5.673, 0.308], ["Mo", 3.175, 5.679, 0.311], ["Mo", 0.025, 5.673, 0.316], ["Mo", 4.756, 3.471, 0.62], ["Mo", 7.907, 3.468, 0.625], ["Mo", 1.606, 3.471, 0.625], ["Mo", 0.012, 1.254, 0.936], ["Mo", 6.313, 1.252, 0.938], ["Mo", 3.166, 1.253, 0.942], ["Mo", 4.706, 14.804, 1.264], ["Mo", -1.591, 14.806, 1.264], ["Mo", 1.558, 14.806, 1.27], ["Mo", -0.035, 12.616, 1.58], ["Mo", 6.266, 12.612, 1.581], ["Mo", 3.112, 12.606, 1.585], ["Mo", -1.613, 10.401, 1.888], ["Mo", 4.69, 10.404, 1.895], ["Mo", 1.542, 10.396, 1.903], ["Mo", 6.288, 8.179, 2.206], ["Mo", 0.002, 8.18, 2.207], ["Mo", 3.149, 8.182, 2.221], ["Mo", 7.912, 5.984, 2.531], ["Mo", 4.757, 5.991, 2.534], ["Mo", 1.609, 5.983, 2.541], ["Mo", 3.199, 3.804, 2.819], ["Mo", 6.351, 3.804, 2.82], ["Mo", 0.051, 3.792, 2.826], ["Mo", 1.61, 1.571, 3.114], ["Mo", 7.905, 1.567, 3.118], ["Mo", 4.761, 1.577, 3.119], ["Mo", 6.266, 15.108, 3.477], ["Mo", 3.111, 15.104, 3.498], ["Mo", -0.023, 15.106, 3.501], ["Mo", 4.66, 12.94, 3.788], ["Mo", -1.637, 12.937, 3.79], ["Mo", 1.508, 12.944, 3.808], ["Mo", -0.073, 10.751, 4.06], ["Mo", 6.222, 10.742, 4.07], ["Mo", 3.077, 10.726, 4.09], ["Mo", -1.61, 8.484, 4.356], ["Mo", 1.594, 8.472, 4.415], ["Mo", 4.695, 8.501, 4.419], ["Mo", 6.374, 6.271, 4.783], ["Mo", 0.071, 6.255, 4.792], ["Mo", 3.221, 6.284, 4.799], ["Mo", 4.845, 4.133, 5.034], ["Mo", 7.999, 4.114, 5.041], ["Mo", 1.69, 4.109, 5.048], ["Mo", 0.098, 1.877, 5.217], ["Mo", 6.39, 1.888, 5.218], ["Mo", 3.26, 1.898, 5.221], ["Mo", -1.669, 15.42, 5.697], ["Mo", 4.649, 15.38, 5.701], ["Mo", 1.541, 15.428, 5.758], ["Mo", 2.952, 13.243, 6.078], ["Mo", 6.141, 13.294, 6.078], ["Mo", -0.183, 13.238, 6.123], ["Mo", 1.392, 11.039, 6.225], ["Mo", -1.772, 11.091, 6.233], ["Mo", 4.556, 11.125, 6.234], ["Mo", -0.111, 8.803, 6.345], ["Mo", 6.235, 8.791, 6.46], ["Mo", 3.156, 8.811, 6.614], ["H", -0.119, 14.908, 7.03], ["Mo", 4.907, 6.598, 7.057], ["Mo", 8.012, 6.609, 7.13], ["Mo", 1.82, 6.465, 7.202], ["Mo", 3.432, 4.317, 7.26], ["Mo", 8.099, 1.972, 7.276], ["Mo", 6.592, 4.382, 7.28], ["Mo", 0.259, 4.185, 7.288], ["Mo", 1.9, 1.985, 7.315], ["Mo", 5.038, 2.189, 7.379], ["H", 0.99, 0.172, 7.536], ["H", 7.493, 0.18, 7.554], ["H", 4.757, 0.233, 7.726], ["H", 0.145, 5.949, 8.134], ["Mo", 1.082, 8.933, 8.445], ["Mo", -1.62, 9.525, 8.482], ["Mo", 2.633, 11.102, 8.49], ["Mo", 5.212, 10.214, 8.505], ["Mo", 4.172, 13.284, 8.548], ["Mo", 6.764, 12.447, 8.554], ["Mo", -0.066, 11.761, 8.554], ["H", 7.308, 7.585, 8.643], ["Mo", 1.499, 13.973, 8.654], ["H", 2.561, 7.569, 8.664], ["Mo", -1.198, 14.752, 8.716], ["Mo", 5.651, 15.47, 8.88], ["H", 5.325, 7.108, 8.924], ["Mo", 6.116, 0.432, 9.123], ["Mo", 3.407, 1.162, 9.354], ["Mo", 0.664, 2.02, 9.494], ["Mo", 7.539, 2.807, 9.543], ["Mo", 4.925, 3.475, 9.62], ["Mo", 2.284, 4.17, 9.626], ["Mo", -0.342, 4.973, 9.765], ["Mo", 6.51, 5.682, 9.78], ["Mo", 3.895, 6.335, 9.861], ["Mo", 1.375, 7.059, 10.198], ["Mo", -1.199, 7.801, 10.305], ["Mo", 5.598, 8.558, 10.388], ["Mo", 3.043, 9.323, 10.514], ["Mo", 0.417, 10.095, 10.653], ["Mo", 7.242, 10.798, 10.701], ["Mo", 4.618, 11.549, 10.734], ["Mo", 1.987, 12.306, 10.812], ["Mo", -0.661, 13.009, 10.886], ["Mo", 6.168, 13.741, 10.954], ["Mo", 3.529, 14.469, 11.067], ["Mo", 0.86, 15.167, 11.196], ["Mo", 1.356, 0.149, 11.342], ["Mo", 8.169, 0.885, 11.44], ["Mo", 5.543, 1.622, 11.555], ["Mo", 2.896, 2.359, 11.676], ["Mo", 0.264, 3.118, 11.801], ["Mo", 7.084, 3.854, 11.879], ["Mo", 4.459, 4.592, 11.948], ["Mo", 1.853, 5.296, 12.093], ["Mo", -0.764, 6.039, 12.221], ["Mo", 6.075, 6.768, 12.297], ["Mo", 3.469, 7.507, 12.417], ["Mo", 0.866, 8.255, 12.567], ["Mo", -1.749, 9.0, 12.663], ["Mo", 5.102, 9.735, 12.751], ["Mo", 2.497, 10.48, 12.851], ["Mo", -0.145, 11.229, 12.958], ["Mo", 6.673, 11.966, 13.038], ["Mo", 4.052, 12.691, 13.121], ["Mo", 1.419, 13.418, 13.223], ["Mo", -1.225, 14.156, 13.327], ["Mo", 5.588, 14.881, 13.433], ["Mo", 2.948, 15.606, 13.538], ["Mo", 3.466, 0.584, 13.652], ["Mo", 0.825, 1.318, 13.764], ["Mo", 7.638, 2.052, 13.872], ["Mo", 5.011, 2.788, 13.976], ["Mo", 2.394, 3.524, 14.081], ["Mo", -0.244, 4.26, 14.193], ["Mo", 6.582, 4.997, 14.288], ["Mo", 3.979, 5.733, 14.393], ["Mo", 1.367, 6.47, 14.517], ["Mo", -1.258, 7.208, 14.624], ["Mo", 5.58, 7.949, 14.726], ["Mo", 2.979, 8.692, 14.831], ["Mo", 0.359, 9.433, 14.948], ["Mo", 7.18, 10.171, 15.054], ["Mo", 4.562, 10.909, 15.152], ["Mo", 1.944, 11.645, 15.252], ["Mo", -0.688, 12.378, 15.352], ["Mo", 6.132, 13.11, 15.452], ["Mo", 3.501, 13.841, 15.557], ["Mo", 0.867, 14.571, 15.664], ["Mo", -1.772, 15.299, 15.769]], "upper_crystal": {"fills_the_heights_above_A": 15.822, "vectors_A": [[-9.4523, 0.0, 0.0], [3.1508, -15.7539, 0.0], [-2.6256, 0.7352, 0.105]], "atoms_A": [["Mo", 1.379, -0.455, 15.769]]}}, "notes_on_the_results": {"doubts": ["Fewer than two of the independent searches ended on a form that r²SCAN puts within 0.03 J/m² of this one, so a lower one may well exist."]}, "run_times": ["search for the boundary's low forms, on the learned potentials NEP89, PET-MAD-XS and PET-MAD, 3 runs: 4,670 to 4,752 s each on 32 vCPUs (AMD EPYC).", "anneals by molecular dynamics, and relaxations with a learned potential, and not DFT (310 atoms): 810 s on one shared H100.", "r²SCAN relaxation of a form of the boundary, in our DFT code, 12 runs (310 atoms): 285 to 2,493 s each on 32 vCPUs (AMD EPYC, AMD EPYC 9755, Intel Xeon).", "r²SCAN single points of the grains' perfect crystals, in our DFT code, 2 runs (1 atoms): 7 to 11 s each on one H200.", "r²SCAN relaxation of the clean boundary, in our DFT code (294 atoms): 13 s on one H200.", "relaxations of the guest in the perfect crystal's holes, on the learned potential PET-MAD (145 atoms): 51 s on 32 vCPUs (Intel Xeon).", "r²SCAN relaxation of the guest in the perfect crystal, in our DFT code, 2 runs (144 to 145 atoms): 21 to 32 s each on one H200.", "r²SCAN single point of the perfect supercell, in our DFT code, 2 runs (144 atoms): 8 to 79 s each on one H200.", "r²SCAN single point of the guest in the perfect crystal, in our DFT code (145 atoms): 84 s on one H200.", "PBEsol relaxation of the bulk, in our DFT code (1 atoms): 7 s on 16 vCPUs (AMD EPYC).", "PBEsol single point of the guest in the perfect crystal, in our DFT code (145 atoms): 65 s on one H200.", "PBEsol single point of the perfect supercell, in our DFT code (144 atoms): 38 s on one H200.", "RPBE relaxation of the bulk, in our DFT code (1 atoms): 9 s on 16 vCPUs (AMD EPYC).", "RPBE single point of the guest in the perfect crystal, in our DFT code (145 atoms): 60 s on one H200.", "RPBE single point of the perfect supercell, in our DFT code (144 atoms): 38 s on one H200.", "r²SCAN single point of the bicrystal with its guests, in our DFT code (310 atoms): 174 s on one H100.", "PBEsol single point of the bicrystal with its guests, in our DFT code (310 atoms): 122 s on one H100.", "PBEsol single points of the grains' perfect crystals, in our DFT code (1 atoms): 12 s on one H200.", "RPBE single point of the bicrystal with its guests, in our DFT code (310 atoms): 106 s on one H100.", "RPBE single points of the grains' perfect crystals, in our DFT code (1 atoms): 12 s on one H200.", "r²SCAN single point of the bicrystal, in our DFT code (294 atoms): 154 s on one H200.", "PBEsol single point of the bicrystal, in our DFT code (294 atoms): 83 s on one H200.", "RPBE single point of the bicrystal, in our DFT code (294 atoms): 97 s on one H100.", "r²SCAN transmission in our DFT code (444 atoms): 915 s on one H100.", "PBEsol transmission in our DFT code (444 atoms): 827 s on one H100.", "LAK transmission in our DFT code (444 atoms): 1,111 s on one H100.", "r²SCAN transmission in our DFT code (436 atoms): 521 s on one H200.", "PBEsol transmission in our DFT code (436 atoms): 451 s on one H200.", "LAK transmission in our DFT code (436 atoms): 591 s on one H200.", "r²SCAN relaxation of the boundary with its guests taken out again, in our DFT code (294 atoms): 30 s on one H100."]}